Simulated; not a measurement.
{"formula": "Ba2.688Sr0.312GeO", "space_group": "Pnma", "property": "random alloy", "of": {"alloy": "(Ba1-xSrx)3GeO", "x": 0.104}, "method": {"name": "r²SCAN+rVV10 on a special quasirandom cell of 80 atoms, at 0 K and without the entropy of mixing; the gap is HSE06's without spin–orbit coupling, self-consistent on one k-point, plus what a dense mesh adds in the end members, and with degenerate band edges averaged", "program": "The DFT code, and icet 4.0 for the arrangement", "known_error": "In our tests on 27 semiconductors to which it gave under 1 eV, HSE06 missed the measured gap by 0.2 eV on average; in 15 alloys, mostly of tetrahedral semiconductors, its bowing was 0.2 eV off on average."}, "notes": ["The gap with spin–orbit coupling is HSE06's, less the 0.02 eV that the coupling takes from the end members' gaps in r²SCAN+rVV10, in proportion.", "The distances are means over each shared site's 2 nearest atoms.", "Sr is spread evenly over 2 kinds of site, though real atoms may prefer one."], "structure": {"cell": {"a": 7.539, "b": 10.634, "c": 7.474}, "sites": [[{"Ba": 0.896, "Sr": 0.104}, "4c", 0.0137, 0.25, 0.0715], [{"Ba": 0.896, "Sr": 0.104}, "8d", 0.2175, 0.037, 0.7169], ["Ge", "4c", 0.4714, 0.25, 0.991], ["O", "4a", 0, 0, 0]], "relaxed_in": "r²SCAN+rVV10", "starting_structure": "one between the relaxed Ba3GeO and Sr3GeO, both begun in the structure of Ba3GeO, which is a calculated one from the Materials Project"}, "values": {"band_gap_eV": 0.58, "band_gap_with_spin_orbit_eV": 0.56, "gap_type": "direct", "valence_top_at": "Γ", "conduction_bottom_at": "Γ", "bowing_at_this_x_eV": 0.24, "end_members_gaps_in_this_structure_eV": {"Ba3GeO": 0.58, "Sr3GeO": 0.73}, "mixing_energy_meV_per_atom": 6.1, "interaction_parameter_eV_per_shared_site": 0.109, "formation_energy_eV_per_atom": -1.565, "density_g_per_cm3": 5.38, "volume_Å3_per_atom": 29.96, "volume_above_vegards_law_percent": 0.1, "mean_nearest_neighbour_distances_Å": {"Ba–O": 2.72, "Sr–O": 2.58}}, "ground_state": {"method": "r²SCAN+rVV10", "program": "dft", "energy_above_hull_meV_per_atom": 14}, "notes_on_the_results": {"notes": ["Among measured and predicted phases the hull is of Ba3GeO (Pnma), Ba2Ge (Pnma) and SrO (Fm-3m), and lies 8 meV per atom below the end members in this structure, from which the mixing energy is taken.", "The structure is the supercell's average, in Ba3GeO's symmetry, and the atoms lie up to 0.21 Å from its sites. A learned potential took the relaxation's first steps, and DFT finished it.", "The formation energy is relative to bcc Ba, fcc Sr (ferromagnetic in r²SCAN+rVV10, unlike the real metal; the moments lower that metal by about 8 meV per Sr atom), diamond Ge and O₂ molecules."]}, "run_times": {"this_property": ["r²SCAN+rVV10 single point, 2 runs (20 atoms): 23 s (72 k-points) and 28 s (3×3×3 k-mesh, spin-polarised) on 4 vCPUs.", "r²SCAN+rVV10 relaxation (20 atoms, 36 k-points, 4 steps): 65 s on 4 vCPUs (Intel Xeon Platinum 8259CL).", "r²SCAN+rVV10 single point with band energies, 6 runs: from 10 s (20 atoms, 36 k-points, bands at 4 k-points) to 4.2 min (80 atoms, 1 k-point, bands at 2 k-points) on 4 vCPUs, summing to 7.1 min.", "The learned potential PET-MAD, first guess at the structure, which DFT may not use (20 atoms): 16 s on 4 vCPUs (AMD EPYC).", "r²SCAN+rVV10 single point, 4 runs (20 atoms): from 15 s (32 k-points) to 33 s (24 k-points, spin-polarised) on 4 vCPUs (AMD EPYC), summing to 98 s.", "r²SCAN+rVV10 single point (20 atoms, 72 k-points): 14 s on 16 vCPUs (AMD EPYC).", "r²SCAN+rVV10 relaxation, 3 runs: from 10 s (20 atoms, 24 k-points, 4 steps) to 1.8 min (80 atoms, 2×2×2 k-mesh, 4 steps) on 16 vCPUs (AMD EPYC), summing to 2.2 min.", "r²SCAN+rVV10 single point with band energies, 2 runs (20 atoms, 54 k-points): 10 s (bands at 5 k-points) and 19 s (bands at 74 k-points) on 16 vCPUs (AMD EPYC).", "The learned potential PET-MAD, relaxations of the shaken end members, with the choice of their supercell (80 atoms): 60 s on 4 vCPUs (AMD EPYC).", "HSE06 single point with band energies, 2 runs (20 atoms, bands at 3 k-points): 37 s (24 k-points) and 68 s (32 k-points) on 32 vCPUs (Intel Xeon).", "HSE06 single point with band energies, 2 runs (20 atoms, 4 k-points, bands at 3 k-points): 98 s to 2.0 min each on 16 vCPUs (Intel Xeon).", "icet and the learned potential PET-MAD, search for a special quasirandom structure, and its relaxation to start DFT from (80 atoms): 33 s on 4 vCPUs (Intel Xeon).", "r²SCAN+rVV10+SOC single point with band energies, 2 runs (20 atoms, 4 k-points, bands at 3 k-points): 62 to 91 s each on 4 vCPUs (Intel Xeon).", "HSE06 single point with unfolded bands, 2 runs (80 atoms, 1 k-point, bands at 1 k-point): 14 to 22 min each on 32 vCPUs.", "Together these used 23 vCPU-hours.", "Its runs, timed or not, include those on its pure end members."]}}